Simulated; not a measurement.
{"material": "amorphous Ge₆Se₄₉Te₄₅", "nominal_atomic_percent": {"Ge": 6.0, "Se": 49.0, "Te": 45.0}, "how_its_cells_were_made": "A learned potential (a NEP) cooled 6 melts of about 100 atoms (starting temperature 1200 K) at 0.7 K/ps, under 0.3 GPa, and another, PET-MAD, annealed them. VASP, in r²SCAN+rVV10 without spin, then relaxed each glass's atoms and volume at 0 K. The melts were cooled under a load, which was chosen to bring six trial glasses near their measured densities. So fast a quench leaves more disorder than a real glass has, and the composition may really crystallise or unmix.", "cell": "Number 6 of 6. One cell's values scatter about the glass's.", "atoms_in_the_cell": {"Ge": 6, "Se": 49, "Te": 45}, "structure": {"method": "A learned potential's quench, last relaxed in r²SCAN+rVV10 by our DFT code.", "cubic_cell_side_angstrom": 14.833, "positions_angstrom": {"Ge": [[10.36, 2.94, 13.39], [10.24, 6.93, 8.9], [13.38, 0.36, 1.94], [11.36, 12.37, 2.27], [3.12, 13.17, 14.15], [9.4, 10.24, 14.5]], "Se": [[1.64, 10.68, 3.65], [6.64, 6.83, 0.86], [4.52, 13.29, 12.25], [6.4, 11.93, 14.36], [12.37, 13.62, 0.51], [1.65, 4.66, 11.89], [4.22, 7.06, 3.12], [14.75, 7.6, 4.59], [2.04, 9.44, 9.07], [11.86, 1.08, 3.69], [8.32, 3.67, 12.46], [9.39, 7.45, 11.04], [13.87, 4.06, 4.22], [9.04, 14.6, 13.47], [0.46, 2.82, 7.57], [6.78, 5.13, 6.17], [5.28, 4.68, 12.38], [12.07, 0.94, 7.7], [8.56, 12.76, 12.09], [7.11, 9.7, 13.94], [10.36, 11.3, 12.58], [0.97, 12.2, 13.86], [13.75, 2.23, 11.21], [14.71, 14.24, 3.68], [8.28, 6.76, 13.99], [2.41, 0.49, 0.0], [13.91, 10.46, 7.29], [13.13, 10.21, 13.34], [1.09, 5.4, 1.45], [7.3, 8.52, 4.41], [9.18, 11.67, 1.55], [6.0, 10.63, 8.26], [2.32, 6.37, 13.52], [12.53, 7.39, 9.27], [5.83, 2.22, 5.39], [12.77, 10.72, 3.14], [13.85, 6.43, 0.99], [3.66, 7.95, 12.39], [8.36, 11.78, 5.44], [9.0, 0.85, 6.83], [0.55, 5.71, 10.15], [9.89, 4.62, 8.55], [10.16, 2.22, 0.8], [3.98, 3.48, 4.63], [13.42, 13.24, 11.05], [12.04, 4.62, 13.61], [14.25, 2.14, 0.73], [9.41, 8.28, 7.13], [10.47, 13.98, 3.86]], "Te": [[10.46, 7.87, 14.78], [3.43, 7.19, 9.14], [12.44, 4.65, 6.16], [11.08, 7.87, 3.2], [1.82, 9.75, 11.7], [0.0, 8.11, 13.46], [7.45, 1.53, 3.54], [6.67, 3.18, 8.96], [4.26, 11.49, 0.92], [4.04, 2.51, 13.47], [0.58, 12.58, 6.91], [4.32, 4.18, 10.09], [5.1, 9.52, 3.76], [0.39, 14.47, 12.77], [2.8, 1.84, 8.0], [8.53, 13.23, 7.59], [2.11, 1.77, 3.98], [12.11, 3.95, 1.35], [5.99, 12.61, 4.83], [6.74, 4.36, 1.67], [6.13, 14.17, 2.56], [2.73, 11.09, 6.06], [6.46, 10.01, 10.75], [2.96, 14.77, 10.76], [6.78, 7.6, 6.85], [12.9, 4.91, 10.28], [14.23, 0.98, 9.02], [2.0, 7.76, 2.08], [4.15, 3.59, 1.2], [10.75, 11.97, 8.56], [9.91, 1.03, 9.41], [2.84, 14.78, 5.9], [13.66, 10.74, 10.87], [7.36, 1.61, 11.15], [6.92, 7.32, 10.44], [3.95, 12.06, 8.84], [2.02, 13.06, 2.82], [5.25, 14.64, 8.95], [12.32, 7.57, 5.78], [3.64, 6.87, 6.4], [9.87, 5.37, 2.85], [1.13, 5.54, 5.4], [9.41, 4.65, 5.9], [11.21, 0.74, 12.24], [11.88, 11.23, 5.95]]}}, "density": {"method": "The volume that VASP's r²SCAN+rVV10 gave after the learned potential's quench.", "known_error": "It was about 4% under the measured density in 32 chalcogenide glasses and films.", "g_per_cm3": 5.11}, "thermal_conductivity": {"method": "Calculated by the harmonic theory of Allen and Feldman, in r²SCAN+rVV10 without spin, by our plane-wave PAW DFT code. That relaxed the cell's atoms again at its volume, to 0.003 eV/Å, and found its force constants by perturbation theory, at 300 eV and Γ. They were interpolated to 4×4×4 wavevectors. The long-ranged forces of the Born charges are left out in this cell, and the levels there are smeared by 0.05 eV. A mode's diffusivity sums its couplings to the others by the heat flux, and we gave that sum's delta function a Gaussian's standard deviation of 0.3 meV, which is four spacings of the lower half of the modes. The modes have Bose–Einstein statistics, and the structure is frozen at every temperature. Anharmonicity, the long free paths of sound waves, any electrons' heat and a film's interfaces are left out.", "known_error": "It usually reads low, and it failed its check on changes. For about 35 chalcogenide glasses and films at room temperature, it gave a median of about 0.75 of the measured value, and 0.6 to 1.15 for eight in ten. Most bulk selenides read about 0.7, as did Ge₂Sb₂Te₅, the best-measured film, while one laboratory's films and two Te-rich glasses mostly read high. It followed the changes among bulk Ge–Ga–Se glasses, but among like tellurides it did worse than assuming none. Other temperatures are unchecked, and many such glasses soften or crystallise below 600 K.", "at_300_k_w_per_m_k": 0.15, "along_x_y_and_z_at_300_k_w_per_m_k": [0.168, 0.139, 0.144], "by_temperature_w_per_m_k": {"100 K": 0.141, "150 K": 0.147, "200 K": 0.149, "250 K": 0.15, "300 K": 0.15, "400 K": 0.151, "500 K": 0.151, "600 K": 0.151}, "notes_on_the_results": {"cautions": ["Its response to a field was very uneven, or off by over 10% by the program's estimate, so it was run again without the field."]}}, "run_times": ["r²SCAN+rVV10 relaxation, perturbation theory with a field and Allen–Feldman sums in our DFT code (100 atoms): 3,642 s on 16 vCPUs (AMD EPYC).", "r²SCAN+rVV10 relaxation, perturbation theory and Allen–Feldman sums in our DFT code (100 atoms): 2,847 s on 16 vCPUs (AMD EPYC)."]}